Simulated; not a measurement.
{"formula": "Y2Ag7Al3", "space_group": "P2/m", "property": "relaxed structure and formation energy", "method": {"name": "r²SCAN", "program": "dft", "known_error": "On alloys and other crystals with few anions or none in our tests, it missed measured formation enthalpies by 0.05 eV per atom and volumes by 1.5% on average. Its competing phases and elements may have used any of our builds. Put on one zero, their energies agreed within 0.13 meV per atom in nine of ten, but about one magnetic run in fifty ended in another state."}, "notes": ["A learned potential took the relaxation's first steps, and DFT finished it. No distortion of lower symmetry was looked for, except any that an order of spins or orbitals brings, so the crystal may be unstable against one.", "The hull is built from a list of measured and predicted phases of these elements, in the same method. Most of those were relaxed by a learned potential and then loosely by DFT, which in a few left the potential's cell as it was.", "In our tests the cohesive energies of 22 transition metals missed by 0.4 eV per atom on average, and a compound carries its elements' errors in proportion.", "The states at the Fermi level are averaged over about 0.1 eV.", "A label such as Ag1 counts that element's sites, in the structure's order.", "The formation energy is relative to hcp Y (ferromagnetic in r²SCAN, unlike the real metal; the moments lower that metal by about 40 meV per Y atom), fcc Ag and fcc Al.", "Our list of phases has no other structure of this formula, so none was compared."], "structure": {"cell": {"a": 5.526, "b": 4.525, "c": 9.24, "beta": 90.51}, "sites": [["Y", "2m", 0.2406, 0, 0.749], ["Ag", "1b", 0, 0.5, 0], ["Ag", "1e", 0.5, 0.5, 0], ["Ag", "1f", 0, 0.5, 0.5], ["Ag", "2m", 0.2552, 0, 0.0933], ["Ag", "2m", 0.2699, 0, 0.4123], ["Al", "1h", 0.5, 0.5, 0.5], ["Al", "2n", 0.2427, 0.5, 0.2486]], "relaxed_in": "r²SCAN", "before_relaxation": {"source": "a calculated one, made by putting other elements into a structure from the Materials Project or the Crystallography Open Database and relaxing it with the learned potential PET-OMat", "space_group": "P2/m", "cell": {"a": 5.558, "b": 4.57, "c": 9.312, "beta": 90.41}, "sites": [["Y", "2m", 0.2438, 0, 0.7488], ["Ag", "1b", 0, 0.5, 0], ["Ag", "1e", 0.5, 0.5, 0], ["Ag", "1f", 0, 0.5, 0.5], ["Ag", "2m", 0.2528, 0, 0.0946], ["Ag", "2m", 0.2683, 0, 0.4133], ["Al", "1h", 0.5, 0.5, 0.5], ["Al", "2n", 0.2459, 0.5, 0.2485]]}}, "values": {"formation_energy_eV_per_atom": -0.272, "energy_above_hull_meV_per_atom": 39, "cohesive_energy_eV_per_atom": 3.53, "band_gap_eV": 0.0, "states_at_fermi_level_per_eV_per_atom": 0.38, "unenhanced_sommerfeld_coefficient_mJ_per_K2_per_mol_of_atoms": 0.9, "density_g_per_cm3": 7.29, "volume_Å3_per_atom": 19.26, "magnetic_order": "none", "dimensions_of_bonding": 3, "is_polar": false, "nearest_neighbours_Å": {"Ag–Al": 2.65, "Al–Al": 2.71, "Y–Ag": 3.1}, "neighbours": {"Y": "12 Ag at 3.10 to 3.53 Å and 6 Al (2 at 3.50, 2 at 3.54 and 2 at 3.64 Å)", "Ag1 and Ag2": "2 Al at 2.65 to 2.71 Å, 6 Ag at 2.76 to 2.80 Å and 4 Y at 3.51 to 3.53 Å [distorted icosahedron]", "Ag3": "4 Al (2 at 2.69 and 2 at 2.76 Å), 4 Ag at 2.83 Å and 4 Y at 3.48 Å [distorted icosahedron]", "Ag4": "2 Al at 2.68 Å, 7 Ag at 2.78 to 3.29 Å and 3 Y (1 at 3.12, 1 at 3.13 and 1 at 3.18 Å)", "Ag5": "4 Al (2 at 2.72 and 2 at 2.73 Å), 5 Ag (4 at 2.83 to 3.00 and 1 at 3.41 Å) and 3 Y (1 at 3.10, 1 at 3.12 and 1 at 3.18 Å)", "Al1": "2 Al at 2.71 Å, 6 Ag (4 at 2.72 and 2 at 2.76 Å) and 4 Y at 3.54 Å [distorted icosahedron]", "Al2": "7 Ag at 2.65 to 2.73 Å, 1 Al at 2.71 Å and 4 Y (2 at 3.50 and 2 at 3.64 Å) [distorted icosahedron]"}, "lowest_mixture_of_other_formulas": [{"formula": "Y2Ag4Al3", "space_group": "C2/m", "share_of_atoms": 0.75, "formation_energy_eV_per_atom": -0.415, "structure_is_from": "our own calculations"}, {"formula": "Ag", "share_of_atoms": 0.25}], "energy_above_that_mixture_meV_per_atom": 39}, "notes_on_the_results": {"notes": ["No lower state came from starting with parallel or opposed spins."]}, "run_times": {"relaxation_and_ground_state": ["The learned potential PET-MAD, first guess at the structure, which DFT may not use (12 atoms): 12 s on 4 vCPUs (AMD EPYC).", "r²SCAN single point, 2 runs (12 atoms): 6 s (144 k-points, light settings) and 18 s (48 k-points, spin-polarised) on 4 vCPUs (AMD EPYC).", "r²SCAN single point, 9 runs: from 8 s (12 atoms, 144 k-points, spin-polarised, light settings) to 28 s (24 atoms, 72 k-points, spin-polarised, light settings) on 16 vCPUs (AMD EPYC), summing to 2.4 min.", "r²SCAN relaxation, 2 runs (12 atoms, 4 steps): 13 s (160 k-points) and 18 s (392 k-points) on 16 vCPUs (AMD EPYC).", "r²SCAN single point with band energies (12 atoms, 180 k-points, bands at 274 k-points): 15 s on 16 vCPUs (AMD EPYC).", "Together these used 53 vCPU-minutes."]}}